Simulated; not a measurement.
{"formula": "Ca2Pt4AgSb3", "space_group": "P-4m2", "property": "Mössbauer parameters", "of": {"nucleus": "121Sb"}, "method": {"name": "r²SCAN", "program": "dft", "known_error": "In our tests its isomer shifts missed 16 measured ones by 0.5 mm/s on average, and its quadrupole couplings missed 83 measured ones of various elements, three of them Sb's, by 10% in the median."}, "notes": ["The parameters are for atoms at rest. Velocities are for the γ ray of 37.13 keV. The coupling is eQVzz, for the ground level's tabulated quadrupole moment Q of −543 mb (Stone, IAEA, INDC(NDS)-0833, 2021). A site's number counts its element's sites in the structure's order.", "The isomer shift is against InSb, from the density at the nucleus by a straight line that is fitted to the measured shifts of 16 sites. In our tests that line put InSb itself at +0.47 mm/s, and not at zero. How well it ranks similar crystals hasn't been tested.", "Spin–orbit coupling is left out, which can move the gradients at and beside Pt and Sb. In our tests it moved some heavy elements' by next to nothing, and Bi's in Bi₂Se₃ by over half."], "structure": {"cell": {"a": 4.531, "c": 10.687}, "sites": [["Ca", "2g", 0, 0.5, 0.2506], ["Pt", "1a", 0, 0, 0], ["Pt", "1b", 0.5, 0.5, 0], ["Pt", "2g", 0, 0.5, 0.6335], ["Ag", "1c", 0.5, 0.5, 0.5], ["Sb", "1d", 0, 0, 0.5], ["Sb", "2g", 0, 0.5, 0.8701]], "relaxed_in": "r²SCAN", "starting_structure": "a calculated one from the Alexandria database"}, "values": {"sites": {"Sb1": {"isomer_shift_mm_per_s": 1.32, "quadrupole_coupling_mm_per_s": -0.33, "Vzz_1e21_V_per_m2": 0.76, "asymmetry": 0, "Vzz_axis": "along c"}, "Sb2": {"isomer_shift_mm_per_s": 2.13, "quadrupole_coupling_mm_per_s": 1.74, "Vzz_1e21_V_per_m2": -3.98, "asymmetry": 0.49, "Vzz_axis": "along c (towards a neighbouring Pt)"}}, "mean_isomer_shift_mm_per_s": 1.86}, "ground_state": {"method": "r²SCAN", "program": "dft", "energy_above_hull_meV_per_atom": 72, "magnetic_order": "none"}, "notes_on_the_results": {"notes": ["By Löwdin's projections, Sb1's valence shell holds 1.63 s and 3.71 p electrons, of which the p orbital along the axis of Vzz holds 1.22 electrons, and the two across it 1.25 each on average; Sb2's valence shell holds 1.58 s and 3.55 p electrons, of which the p orbital along the axis of Vzz holds 1.15 electrons, and the two across it 1.20 each on average. These counts move charge from anions to cations, so they compare only between sites with like neighbours, and to about 0.03 electron. In our tests an imbalance of under 0.2 electron followed the gradient poorly. In a few test crystals an s electron was worth about −19 mm/s of shift, and a p electron +1."]}, "run_times": {"this_property": ["r²SCAN single point with electric field gradients (10 atoms, 1,800 k-points): 34 s on 16 vCPUs (AMD EPYC).", "r²SCAN single point with electric field gradients (10 atoms, 800 k-points): 54 s on 4 vCPUs (AMD EPYC).", "r²SCAN single point (10 atoms, 384 k-points): 47 s on 4 vCPUs (AMD EPYC).", "Together these used 16 vCPU-minutes."]}}